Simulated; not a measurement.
{"formula": "TlNbOBr4", "space_group": "C2", "property": "Seebeck coefficient against doping and temperature", "of": {"carriers": "electrons"}, "method": {"name": "Boltzmann equation at a constant relaxation time, on r²SCAN's bands with spin–orbit coupling and without rVV10", "program": "The DFT code and BoltzTraP2 26.3.1", "known_error": "In our only tests with gaps over 1 eV in r²SCAN, on three oxides and TiCoSb, whose gaps reach 2.2 eV, it fell short of all 14 measured coefficients, typically by a third."}, "notes": ["BoltzTraP2 interpolated the bands from 441 k-points that symmetry leaves distinct, and misses further points near the edges by about 1 meV.", "Each mass is that of one parabolic band with as many electrons and the same conductivity or Seebeck coefficient.", "While one sign of carrier conducts, the coefficient depends on how the relaxation time changes with energy, and not on its length. The second set of values has scattering in proportion to the density of states, which in doped crystals missed measurements by more, nearly always falling short, and sometimes had the wrong sign.", "The highest power factor is sought among the dopings of 10¹⁷ to 10²¹ per cm³ that give the coefficient the carriers' own sign, and leave the Fermi level within 0.5 eV of the gap.", "Doping only moves the Fermi level in the static crystal's bands, which is crude at 10²¹ per cm³. Phonon drag and polarons are left out, and whether the crystal can be so doped or so heated isn't calculated.", "The remaining notes are on the crystal's structure and ground state.", "The gap of a halide in r²SCAN+rVV10 is typically 25 to 35% too narrow, by our tests."], "caution": "Some of these results are doubtful; see the notes after them.", "values": {"net_doping_per_cm3": [1e+18, 1e+19, 1e+20, 1e+21], "seebeck_coefficient_microvolt_per_K": {"300 K": [-586, -388, -190, -32], "600 K": [-645, -446, -248, -66], "900 K": [-663, -482, -285, -95]}, "seebeck_coefficient_with_scattering_by_density_of_states_microvolt_per_K": {"300 K": [-574, -375, -178, -11], "600 K": [-625, -427, -228, -29], "900 K": [-616, -455, -257, -54]}, "seebeck_coefficient_by_axis_microvolt_per_K": {"best conducting": {"300 K": [-585, -387, -189, -30], "600 K": [-643, -445, -247, -63], "900 K": [-660, -480, -282, -91]}, "second": {"300 K": [-588, -390, -192, -34], "600 K": [-648, -449, -251, -66], "900 K": [-672, -484, -286, -94]}, "third": {"300 K": [-591, -393, -196, -75], "600 K": [-731, -534, -345, -256], "900 K": [-584, -645, -453, -267]}}, "conductivity_over_relaxation_time_1e18_per_ohm_m_s": {"300 K": [0.028, 0.28, 2.7, 20], "600 K": [0.024, 0.24, 2.3, 17], "900 K": [0.02, 0.19, 1.9, 14]}, "conductivity_over_relaxation_time_by_axis_1e18_per_ohm_m_s": {"best conducting": {"300 K": [0.063, 0.63, 6.1, 43], "600 K": [0.054, 0.54, 5.2, 38], "900 K": [0.044, 0.43, 4.2, 30]}, "second": {"300 K": [0.021, 0.2, 2.0, 15], "600 K": [0.018, 0.18, 1.8, 13], "900 K": [0.015, 0.15, 1.4, 11]}, "third": {"300 K": [0.00032, 0.0032, 0.031, 0.27], "600 K": [0.00034, 0.0035, 0.035, 0.52], "900 K": [0.00061, 0.0053, 0.054, 0.78]}}, "undoped_seebeck_coefficient_microvolt_per_K": {"600 K": 171, "900 K": 150}, "undoped_seebeck_coefficient_with_scattering_by_density_of_states_microvolt_per_K": {"600 K": 670, "900 K": 399}, "undoped_seebeck_coefficient_by_axis_microvolt_per_K": {"best conducting": {"600 K": 143, "900 K": 148}, "second": {"600 K": -209, "900 K": -134}, "third": {"600 K": 1133, "900 K": 755}}, "undoped_conductivity_over_relaxation_time_1e18_per_ohm_m_s": {"600 K": 4.4e-05, "900 K": 0.0041}, "undoped_conductivity_over_relaxation_time_by_axis_1e18_per_ohm_m_s": {"best conducting": {"600 K": 9.6e-05, "900 K": 0.0089}, "second": {"600 K": 2.4e-05, "900 K": 0.0022}, "third": {"600 K": 1.2e-05, "900 K": 0.0011}}, "undoped_carriers_of_each_sign_per_cm3": {"600 K": 760000000000000.0, "900 K": 8.4e+16}, "fermi_level_above_the_conduction_band_bottom_eV": {"300 K": [-0.12, -0.06, 0.0, 0.17], "600 K": [-0.29, -0.17, -0.04, 0.15], "900 K": [-0.48, -0.3, -0.11, 0.12]}, "conductivity_mass_in_electron_masses": {"300 K": [1.0, 1.0, 1.0, 1.4], "600 K": [1.2, 1.2, 1.2, 1.6], "900 K": [1.4, 1.4, 1.5, 2.0]}, "seebeck_mass_in_electron_masses": {"300 K": [2.0, 2.0, 1.9, 1.1], "600 K": [1.6, 1.6, 1.6, 1.1], "900 K": [1.4, 1.4, 1.4, 1.1]}, "highest_power_factor_over_relaxation_time_1e10_W_per_m_K2_s": {"300 K": 9.9, "600 K": 16, "900 K": 20}, "doping_at_that_power_factor_per_cm3": {"300 K": 1e+20, "600 K": 2e+20, "900 K": 3e+20}, "seebeck_coefficient_at_that_power_factor_microvolt_per_K": {"300 K": -174, "600 K": -180, "900 K": -187}, "gap_of_these_bands_eV": 1.25}, "structure": {"cell": {"a": 13.062, "b": 3.97, "c": 7.656, "beta": 107.62}, "sites": [["Tl", "2a", 0, 0, 0], ["Nb", "2b", 0, 0.5547, 0.5], ["O", "2b", 0, 0.9997, 0.5], ["Br", "4c", 0.1421, 0.4896, 0.3358], ["Br", "4c", 0.1467, 0.4902, 0.8084]], "relaxed_in": "r²SCAN+rVV10", "starting_structure": "a calculated one from the Materials Project"}, "ground_state": {"method": "r²SCAN+rVV10", "program": "dft", "energy_above_hull_meV_per_atom": 0, "magnetic_order": "none"}, "notes_on_the_results": {"notes": ["The undoped crystal's own electrons and holes change the coefficient by 10 μV/K or more up to 10¹⁸ per cm³ at 900 K, and the second set's often at heavier doping and lower temperature too. Those values hang on the gap, and on giving electrons and holes the same relaxation time. r²SCAN usually makes a gap too narrow. HSE06 gives these bands a gap of 1.71 eV.", "The bands have a gap of 1.25 eV, against a gap of 1.31 eV without spin–orbit coupling.", "Within 0.3 eV of their bottom, the conduction bands have minima at the zone-boundary point k = (0.5, 0.5, 0) (one valley) and at the zone-boundary point k = (0, 0, 0.5) (one valley, 0.29 eV higher). Here k is in the reciprocal axes of the conventional cell. Valleys with a barrier of under 15 meV between them count as one.", "The undoped values hang on the gap, and the coefficient above all on the assumption that electrons and holes have the same relaxation time. At 600 and 900 K they hold only for a perfect crystal, since a real one's defects can outnumber so few carriers. At 600 K the coefficient can be tens of μV/K off, since the sums count no state over 18 kT from the Fermi level. At 300 K the gap is too wide for the sums to give them.", "The values without an axis are for grains of all orientations side by side. In so low a symmetry the axes are the conductivity's principal ones, which are found anew at each doping and temperature. It can conduct under 5% as well along the third as it does at best, so the coefficient there is of little use, and a few carriers of the other sign can set it."]}, "run_times": {"this_property": ["r²SCAN single point, 2 runs (7 atoms): 7 s (60 k-points) and 18 s (225 k-points) on 4 vCPUs (AMD EPYC).", "r²SCAN single point with band energies, 2 runs (7 atoms, 60 k-points): 8 s (bands at 12 k-points) and 17 s (bands at 88 k-points) on 4 vCPUs (AMD EPYC).", "r²SCAN+SOC single point with band energies, 3 runs (7 atoms, 60 k-points): from 9 s (bands at 64 k-points) to 24 s (bands at 194 k-points) on 16 vCPUs (AMD EPYC), summing to 53 s.", "BoltzTraP2, band interpolation and Boltzmann transport (7 atoms, 16 bands, 441 irreducible k-points): 8 s on 4 vCPUs (AMD EPYC).", "BoltzTraP2, band interpolation and search for valleys (7 atoms, 16 bands, 441 irreducible k-points): 4 s on 4 vCPUs (AMD EPYC).", "Together these used 18 vCPU-minutes."]}}